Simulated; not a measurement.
{"formula": "CaP2O6", "space_group": "P2_1/c", "property": "band gap", "method": {"name": "HSE06, without phonons or spin–orbit coupling, but for the values that name the coupling", "program": "dft"}, "notes": ["HSE06's band edges were sought on its k-mesh, at points where the ground state's bands lie at or near their edges, and where its own levels pointed to a narrower gap. So a place that symmetry doesn't fix is usually taken from those bands, and is only rough.", "Coordinates of k are in the reciprocal axes of the conventional cell."], "structure": {"cell": {"a": 7.002, "b": 7.732, "c": 16.988, "beta": 90.39}, "sites": [["Ca", "4e", 0.0174, 0.1348, 0.3282], ["Ca", "4e", 0.4759, 0.6132, 0.1035], ["P", "4e", 0.1403, 0.1996, 0.537], ["P", "4e", 0.2187, 0.0085, 0.145], ["P", "4e", 0.2673, 0.7138, 0.9115], ["P", "4e", 0.3717, 0.5004, 0.3051], ["O", "4e", 0.0579, 0.0658, 0.1952], ["O", "4e", 0.0819, 0.7417, 0.9626], ["O", "4e", 0.1797, 0.0548, 0.5931], ["O", "4e", 0.1948, 0.1782, 0.4531], ["O", "4e", 0.2231, 0.676, 0.6187], ["O", "4e", 0.2334, 0.1234, 0.0669], ["O", "4e", 0.24, 0.5928, 0.8436], ["O", "4e", 0.2977, 0.5926, 0.3835], ["O", "4e", 0.2994, 0.5802, 0.2312], ["O", "4e", 0.3427, 0.1886, 0.8182], ["O", "4e", 0.4084, 0.0543, 0.1916], ["O", "4e", 0.4254, 0.661, 0.9662]], "relaxed_in": "r²SCAN", "starting_structure": "a measured one from the Crystallography Open Database"}, "values": {"band_gap_eV": 7.56, "gap_type": "indirect, but nearly direct", "valence_top_at": "near k = (0, 0.33, 0)", "conduction_bottom_at": "Γ", "least_direct_gap_eV": 7.59, "least_direct_gap_at": "Γ", "band_gap_with_spin_orbit_eV": 7.56}, "ground_state": {"method": "r²SCAN", "program": "dft", "energy_above_hull_meV_per_atom": 0, "band_gap_eV": 6.37, "magnetic_order": "none"}, "notes_on_the_results": {"notes": ["At their nearest, the two edges' k-points lie 0.27 Å⁻¹ apart.", "Spin–orbit coupling doesn't change the gap in r²SCAN on this structure, and so is taken not to change HSE06's."], "on_the_method": {"known_error": "In our tests on 19 crystals other than halides to which it gave over 6 eV, HSE06 missed the measured gap, mostly an edge of absorption, by 0.65 eV on average, and was usually too narrow."}}, "run_times": {"this_property": ["HSE06 single point with band energies (72 atoms, 9 k-points, bands at 8 k-points): 1.7 min on 32 vCPUs (AMD EPYC).", "r²SCAN+SOC single point with band energies (72 atoms, 12 k-points, with a search for the band edges over many further k-points): 94 s on 16 vCPUs (AMD EPYC).", "Together these used 81 vCPU-minutes.", "Of these, the runs added for a study of the band edges with spin–orbit coupling (methods run: r²SCAN+SOC) used 25 vCPU-minutes.", "A calculation may also rest on runs that weren't added for it."]}}